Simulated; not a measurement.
{"formula": "Cr3Ir", "space_group": "Pm-3n", "property": "sound and Debye temperature", "units": {"longitudinal speed of sound": "km/s", "transverse speed of sound": "km/s", "Debye temperature": "K"}, "notes": ["The starting structure is a measured one from the Crystallography Open Database, with 8 atoms in the primitive cell.", "Each ground state has the lowest of a few collinear magnetic orders, which needn't be the real crystal's.", "A method without structure_from relaxed the crystal itself. Its time sums all of its runs on this crystal, with any search of magnetic orders. A method with structure_from starts from that ground state, whose runs its time leaves out, and so does one with relaxed_again_from, which then relaxes the crystal by its own method. Runs on elements and free atoms, which many crystals share, are mostly left out too. Machines differ, so like runs' times can differ severalfold. K-points are counted before symmetry."], "calculated": {"the local density approximation": [{"method": "LDA, from the elastic constants", "program": "our DFT code", "structure_from": "LDA", "calculation": "Christoffel's equation for sound", "values": {"longitudinal speed of sound": 6.27, "transverse speed of sound": 3.12, "Debye temperature": 456}, "vCPU_hours": 0.63, "longest_run": "Our DFT code, LDA relaxation in a fixed cell for the elastic constants (8 atoms, 15×15×15 k-mesh, 5 steps): 71 s on 16 vCPUs (Intel Xeon)"}], "GGAs": [{"method": "AM05, from the elastic constants", "program": "VASP 6.6.1", "structure_from": "AM05", "calculation": "Christoffel's equation for sound", "values": {"longitudinal speed of sound": 6.25, "transverse speed of sound": 3.19, "Debye temperature": 463}}, {"method": "BLYP, from the elastic constants", "program": "our DFT code", "structure_from": "BLYP", "calculation": "Christoffel's equation for sound", "magnetic_order_of_its_ground_state": "antiferromagnetic", "values": {"longitudinal speed of sound": 5.31, "transverse speed of sound": 2.83, "Debye temperature": 395}, "vCPU_hours": 6.5, "longest_run": "Our DFT code, BLYP relaxation in a fixed cell for the elastic constants (8 atoms, 14×14×14 k-mesh, spin-polarised, 6 steps): 7.7 min on 16 vCPUs (AMD EPYC)"}, {"method": "PBE, from the elastic constants", "program": "our DFT code", "structure_from": "PBE", "calculation": "Christoffel's equation for sound", "magnetic_order_of_its_ground_state": "antiferromagnetic", "values": {"longitudinal speed of sound": 5.63, "transverse speed of sound": 3.06, "Debye temperature": 433}, "vCPU_hours": 12, "longest_run": "Our DFT code, PBE relaxation in a fixed cell for the elastic constants (8 atoms, 15×15×15 k-mesh, spin-polarised, 4 steps): 13 min on 16 vCPUs (Intel Xeon)"}, {"method": "PBEsol, from the elastic constants", "program": "our DFT code", "structure_from": "PBEsol", "calculation": "Christoffel's equation for sound", "values": {"longitudinal speed of sound": 6.22, "transverse speed of sound": 3.15, "Debye temperature": 456}, "vCPU_hours": 0.34, "longest_run": "Our DFT code, PBEsol relaxation in a fixed cell for the elastic constants (8 atoms, 15×15×15 k-mesh, 4 steps): 43 s on 16 vCPUs (AMD EPYC)"}, {"method": "revPBE, from the elastic constants", "program": "our DFT code", "structure_from": "revPBE", "calculation": "Christoffel's equation for sound", "magnetic_order_of_its_ground_state": "antiferromagnetic", "values": {"longitudinal speed of sound": 5.53, "transverse speed of sound": 3.06, "Debye temperature": 431}, "vCPU_hours": 7.6, "longest_run": "Our DFT code, revPBE relaxation in a fixed cell for the elastic constants (8 atoms, 15×15×15 k-mesh, spin-polarised, 5 steps): 8.2 min on 16 vCPUs (AMD EPYC)"}, {"method": "RPBE, from the elastic constants", "program": "our DFT code", "structure_from": "RPBE", "calculation": "Christoffel's equation for sound", "magnetic_order_of_its_ground_state": "antiferromagnetic", "values": {"longitudinal speed of sound": 5.49, "transverse speed of sound": 3.07, "Debye temperature": 429}, "vCPU_hours": 8.5, "longest_run": "Our DFT code, RPBE relaxation in a fixed cell for the elastic constants (8 atoms, 15×15×15 k-mesh, spin-polarised, 4 steps): 11 min on 16 vCPUs (Intel Xeon)"}], "GGAs with dispersion forces": [{"method": "BEEF-vdW, from the elastic constants", "program": "VASP 6.6.1", "structure_from": "BEEF-vdW", "calculation": "Christoffel's equation for sound", "magnetic_order_of_its_ground_state": "antiferromagnetic", "values": {"longitudinal speed of sound": 5.5, "transverse speed of sound": 3.06, "Debye temperature": 429}}, {"method": "optB86b-vdW, from the elastic constants", "program": "VASP 6.6.1", "structure_from": "optB86b-vdW", "calculation": "Christoffel's equation for sound", "magnetic_order_of_its_ground_state": "antiferromagnetic", "values": {"longitudinal speed of sound": 5.65, "transverse speed of sound": 3.03, "Debye temperature": 433}}, {"method": "optB88-vdW, from the elastic constants", "program": "VASP 6.6.1", "structure_from": "optB88-vdW", "calculation": "Christoffel's equation for sound", "magnetic_order_of_its_ground_state": "antiferromagnetic", "values": {"longitudinal speed of sound": 5.55, "transverse speed of sound": 2.94, "Debye temperature": 418}}, {"method": "PBE+D3, from the elastic constants", "program": "our DFT code", "structure_from": "PBE+D3", "calculation": "Christoffel's equation for sound", "magnetic_order_of_its_ground_state": "antiferromagnetic", "values": {"longitudinal speed of sound": 5.76, "transverse speed of sound": 3.12, "Debye temperature": 446}, "vCPU_hours": 11, "longest_run": "Our DFT code, PBE+D3 relaxation in a fixed cell for the elastic constants (8 atoms, 15×15×15 k-mesh, spin-polarised, 5 steps): 12 min on 16 vCPUs (AMD EPYC)"}, {"method": "rev-vdW-DF2, from the elastic constants", "program": "VASP 6.6.1", "structure_from": "rev-vdW-DF2", "calculation": "Christoffel's equation for sound", "magnetic_order_of_its_ground_state": "antiferromagnetic", "values": {"longitudinal speed of sound": 5.63, "transverse speed of sound": 3.02, "Debye temperature": 431}}, {"method": "revPBE+D3, from the elastic constants", "program": "our DFT code", "structure_from": "revPBE+D3", "calculation": "Christoffel's equation for sound", "magnetic_order_of_its_ground_state": "antiferromagnetic", "values": {"longitudinal speed of sound": 5.81, "transverse speed of sound": 3.17, "Debye temperature": 454}, "vCPU_hours": 10.0, "longest_run": "Our DFT code, revPBE+D3 relaxation in a fixed cell for the elastic constants (8 atoms, 15×15×15 k-mesh, spin-polarised, 4 steps): 12 min on 16 vCPUs (Intel Xeon)"}, {"method": "vdW-DF-cx, from the elastic constants", "program": "VASP 6.6.1", "structure_from": "vdW-DF-cx", "calculation": "Christoffel's equation for sound", "magnetic_order_of_its_ground_state": "antiferromagnetic, undecided", "caution": "Some of these results are doubtful; see the notes after them.", "values": {"longitudinal speed of sound": 5.61, "transverse speed of sound": 3.07, "Debye temperature": 439}, "notes_on_the_results": {"notes": ["The constants are rough, as the moments change abruptly under strain."]}}, {"method": "vdW-DF2, from the elastic constants", "program": "VASP 6.6.1", "structure_from": "vdW-DF2", "calculation": "Christoffel's equation for sound", "magnetic_order_of_its_ground_state": "antiferromagnetic", "values": {"longitudinal speed of sound": 5.27, "transverse speed of sound": 2.81, "Debye temperature": 389}}], "meta-GGAs": [{"method": "LAK, from the elastic constants", "program": "VASP 6.6.1", "structure_from": "LAK", "calculation": "Christoffel's equation for sound", "magnetic_order_of_its_ground_state": "antiferromagnetic", "values": {"longitudinal speed of sound": 5.04, "transverse speed of sound": 2.97, "Debye temperature": 406}}, {"method": "MS2, from the elastic constants", "program": "VASP 6.6.1", "structure_from": "MS2", "calculation": "Christoffel's equation for sound", "magnetic_order_of_its_ground_state": "antiferromagnetic", "notes": ["In our tests on magnetic metals, MS2's runs in VASP on one structure settled in states up to 0.17 eV per atom apart."], "values": {"longitudinal speed of sound": 6.02, "transverse speed of sound": 3.37, "Debye temperature": 477}}, {"method": "r²SCAN+D3, from the elastic constants", "program": "our DFT code", "structure_from": "r²SCAN+D3", "calculation": "Christoffel's equation for sound", "magnetic_order_of_its_ground_state": "antiferromagnetic", "values": {"longitudinal speed of sound": 5.49, "transverse speed of sound": 3.18, "Debye temperature": 446}, "vCPU_hours": 15, "longest_run": "Our DFT code, r²SCAN+D3 relaxation in a fixed cell for the elastic constants (8 atoms, 15×15×15 k-mesh, spin-polarised, 5 steps): 16 min on 16 vCPUs (AMD EPYC)"}, {"method": "r²SCAN+D4, from the elastic constants", "program": "our DFT code", "structure_from": "r²SCAN+D4", "calculation": "Christoffel's equation for sound", "magnetic_order_of_its_ground_state": "antiferromagnetic", "values": {"longitudinal speed of sound": 5.44, "transverse speed of sound": 3.16, "Debye temperature": 442}, "vCPU_hours": 15, "longest_run": "Our DFT code, r²SCAN+D4 relaxation in a fixed cell for the elastic constants (8 atoms, 15×15×15 k-mesh, spin-polarised, 5 steps): 18 min on 16 vCPUs (Intel Xeon)"}, {"method": "r²SCAN+rVV10, from the elastic constants", "program": "our DFT code", "structure_from": "r²SCAN+rVV10", "calculation": "Christoffel's equation for sound", "magnetic_order_of_its_ground_state": "antiferromagnetic", "values": {"longitudinal speed of sound": 5.48, "transverse speed of sound": 3.17, "Debye temperature": 445}, "vCPU_hours": 15, "longest_run": "Our DFT code, r²SCAN+rVV10 relaxation in a fixed cell for the elastic constants (8 atoms, 15×15×15 k-mesh, spin-polarised, 5 steps): 22 min on 16 vCPUs (Intel Xeon)"}, {"method": "r²SCAN, from the elastic constants", "program": "our DFT code", "structure_from": "r²SCAN", "calculation": "Christoffel's equation for sound", "magnetic_order_of_its_ground_state": "antiferromagnetic", "values": {"longitudinal speed of sound": 5.32, "transverse speed of sound": 3.11, "Debye temperature": 434}, "vCPU_hours": 9.7, "longest_run": "Our DFT code, r²SCAN relaxation in a fixed cell for the elastic constants (8 atoms, 14×14×14 k-mesh, spin-polarised, 5 steps): 9.6 min on 16 vCPUs (AMD EPYC)"}, {"method": "r²SCAN, from the elastic constants", "program": "VASP 6.6.1", "structure_from": "r²SCAN", "calculation": "Christoffel's equation for sound", "magnetic_order_of_its_ground_state": "antiferromagnetic", "values": {"longitudinal speed of sound": 5.34, "transverse speed of sound": 3.12, "Debye temperature": 436}}, {"method": "SCAN, from the elastic constants", "program": "VASP 6.6.1", "structure_from": "SCAN", "calculation": "Christoffel's equation for sound", "magnetic_order_of_its_ground_state": "antiferromagnetic", "values": {"longitudinal speed of sound": 5.77, "transverse speed of sound": 3.29, "Debye temperature": 466}}]}, "without_a_value": [{"methods": ["small strains in HSE06, on HSE06 in our DFT code"], "why": "It ran, and gave no value of this that we count. Its report says: There are no reliable elastic constants in HSE06. A strained cell lies 0.9 meV per atom lower than it would if its stress were linear in the strain, so the stresses give no reliable elastic constants. That can happen where a strain lets an open shell's orbitals or spins settle into another state, or where the crystal is near an instability."}, {"methods": ["small strains in HSE06, on HSE06+D3 in our DFT code"], "why": "It ran, and gave no value of this that we count. Its report says: There are no reliable elastic constants in HSE06+D3. A strained cell lies 1.4 meV per atom lower than it would if its stress were linear in the strain, so the stresses give no reliable elastic constants. That can happen where a strain lets an open shell's orbitals or spins settle into another state, or where the crystal is near an instability."}, {"methods": ["small strains in a hybrid, on HSEsol in our DFT code"], "why": "It ran, and gave no value of this that we count. Its report says: There are no reliable elastic constants in HSEsol. A strained cell lies 1.4 meV per atom lower than it would if its stress were linear in the strain, so the stresses give no reliable elastic constants. That can happen where a strain lets an open shell's orbitals or spins settle into another state, or where the crystal is near an instability."}, {"methods": ["small strains in a hybrid, on PBE0 in our DFT code"], "why": "It ran, and gave no value of this that we count. Its report says: There are no reliable elastic constants in PBE0. A strained cell lies 3.7 meV per atom lower than it would if its stress were linear in the strain, so the stresses give no reliable elastic constants. That can happen where a strain lets an open shell's orbitals or spins settle into another state, or where the crystal is near an instability."}, {"methods": ["small strains in a hybrid, on B3LYP in our DFT code"], "why": "It ran, and gave no value of this that we count. Its report says: There are no reliable elastic constants in B3LYP. A strained cell lies 3.5 meV per atom lower than it would if its stress were linear in the strain, so the stresses give no reliable elastic constants. That can happen where a strain lets an open shell's orbitals or spins settle into another state, or where the crystal is near an instability."}, {"methods": ["small strains in a hybrid, on r²SCANh in our DFT code"], "why": "It ran, and gave no value of this that we count. Its report says: There are no reliable elastic constants in r²SCANh. A strained cell lies 1.2 meV per atom lower than it would if its stress were linear in the strain, so the stresses give no reliable elastic constants. That can happen where a strain lets an open shell's orbitals or spins settle into another state, or where the crystal is near an instability."}, {"methods": ["small strains in a hybrid, on r²SCAN0 in our DFT code"], "why": "It ran, and gave no value of this that we count. Its report says: There are no reliable elastic constants in r²SCAN0. A cell loses over half of its gap, as it does where the electrons end in another state."}, {"methods": ["Christoffel's equation for sound, on vdW-DF3-opt2 in VASP"], "why": "It ran, and gave no value of this that we count. Its report says: Sound, from the elastic constants by VASP's vdW-DF3-opt2: not settled, since a strained cell's calculation failed."}, {"methods": ["Christoffel's equation for sound, on rVV10 in VASP"], "why": "It ran, and gave no value of this that we count. Its report says: Sound, from the elastic constants by VASP's rVV10: not settled, since a strained cell's calculation failed."}, {"methods": ["Christoffel's equation for sound, on PBE+U in our DFT code"], "why": "Our set-up doesn't run it: It has no ground state to start from. PBE+U's Hubbard U and elements' energies were fitted to oxides, and don't hold in an alloy."}, {"methods": ["Christoffel's equation for sound, on revTPSS in VASP"], "why": "Our set-up doesn't run it: It has no ground state to start from. The electrons did not reach self-consistency."}, {"methods": ["Christoffel's equation for sound, on OFR2 in VASP"], "why": "It ran, and gave no value of this that we count. Its report says: Sound, from the elastic constants by VASP's OFR2: not settled, since a strained cell's calculation failed."}]}